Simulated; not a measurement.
{"molecule": "CrO2Cl", "what": "How chlorodioxochromium ionises, takes up an electron and breaks into ions, in the gas", "formula": "ClCrO2", "about": "Each species is calculated as one molecule in vacuum, in its lowest form found. Molecules are chosen to fill series, and some have never been made.", "series": ["The ions of MO2Cl, in the gas", "The ions of CrO2X, in the gas", "The ions of CrOₙCl, in the gas", "The ions of CrO2Clₙ, in the gas", "Ions by the loss of O from MO2Cl, in the gas", "Ions by the loss of O from CrO2X, in the gas", "Ions by the loss of O from CrO2Clₙ, in the gas", "Ions by the loss of Cl from MO2Cl, in the gas", "Ions by the loss of X from CrO2X, in the gas", "Ions by the loss of Cl from CrOₙCl, in the gas"], "method": {"program": "PySCF 2.15.1, with density fitting. Our own code converges most of its orbitals, by direct minimisation, moves the atoms, and does some of its sums in a faster order.", "structures": "Relaxed in ωB97X-D3(BJ) and def2-TZVP (def2-SVP on C and H past 12 atoms), with core potentials beyond Kr, and with diffuse s and p functions for an anion. Differences of its forces gave the harmonic vibrations. Hirshfeld's charges and spins rest on spherical, spin-restricted Hartree–Fock atoms in their ground configurations, with fractional fillings.", "search": "A neutral's shapes, conformers and spins were searched with the learned potential OrbMol-v2, and then with DFT. Each ion was relaxed in its likely spins, first in def2-SVP, from the neutral's structure, from forms that the potential proposed and, with up to 8 atoms, from stretched and bent ones. It's the lowest form that any start reached, even if its bonds changed. Other isomers weren't searched for, and may lie lower.", "energies": "Differences of single points on those structures, with all electrons and scalar relativity (X2C), in x2c-TZVPPall with diffuse s, p and d functions (on H, x2c-TZVPall with a diffuse s). Each electronic state is the lowest found in ωB97X-D3(BJ), and the other methods start from it. Open shells are unrestricted, and so is a singlet where that was found to lower it. The main method is ωB97M-V, whose VV10 term is added after convergence, and B2GP-PLYP is a double hybrid. Each species has the spin that is lowest in ωB97M-V, unless all three other functionals put another lower. PBE0, and r²SCAN more so, tend to spread a hole or an extra electron too widely, which makes such ions too stable. An anion counts only if it holds its electron, in ωB97M-V and at its own structure, since the energy of one that doesn't depends on the basis.", "CCSD(T)": "On BHandHLYP's determinant of the same state, in x2c-QZVPPall with diffuse s to f functions (on H, x2c-TZVPPall with diffuse s and p). The empty orbitals are cut to the natural ones with fillings over about 10⁻⁴, and MP2 adds the rest. The valence is correlated, with the outer core of groups 1 to 12 and the filled d shell of groups 13 and 14. It isn't extrapolated to a complete basis.", "shared_terms": "Every method's value includes the same spin–orbit shift, from two-component X2C with Boettger's screening, in a split-valence basis, with 30% exact and 70% non-collinear Slater exchange, whose spin part is scaled where a transition metal's spin would otherwise change. In tests that scaling itself lowered a state by up to 0.14 eV (2% of an ionisation energy), and which states had it isn't recorded. The shift can also miss much of a degenerate level's lowering, which matters most in small radicals of heavy metals. Adiabatic values and thresholds are for 0 K, with the same unscaled zero-point energies. Vertical ones have none. An affinity is positive where the anion lies below the neutral.", "neutrals_whose_search_was_refined_in_PBE0-D3(BJ)_in_dft": ["CrO2Cl", "CrO2"]}, "checks_against_measurements": ["On 24 measured vertical ionisation energies of transition metals' compounds (d⁰ and d¹⁰ halides and oxides, metallocenes and two carbonyls), ωB97M-V is off by a mean of 0.22 eV (2.3%), which passes the limit of 5% that was set beforehand, as do its trends. It had no case like this one, so this counts as unchecked.", "On 23 measured adiabatic ionisation energies of transition metals' compounds (small oxides, carbonyls, Cp compounds and three monofluorides), ωB97M-V is off by a mean of 0.22 eV (2.9%), which passes the limit of 5% that was set beforehand, as do its trends. It had no case like this one, so this counts as unchecked.", "On 36 measured adiabatic electron affinities of transition metals' compounds (mostly oxides and carbonyls, with only two halides), ωB97M-V is off by a mean of 0.20 eV (9.8%), which passes the limit of 12% that was set beforehand, as do its trends. It had no case like this one, so this counts as unchecked.", "On 14 measured vertical detachment energies (two thirds of them of metal halides' closed-shell anions), ωB97M-V is off by a mean of 0.13 eV (2.7%), but that is too few to judge. It gave no value for 1 more. Its mean signed error is -2.0%, and its largest is 0.22 eV. Its differences between related molecules are 17% off, and 5 of the 5 that are clearly not zero have the right sign. The other methods' mean errors are PBE0-D3(BJ) 11.1% on 14, r²SCAN-D4 15.0% on 14, B2GP-PLYP-D3(BJ) 5.4% on 14, CCSD(T) 1.2% on 14.", "On 16 measured thresholds of dissociative ionisation (of halomethanes, three hydrides and three carbonyls), ωB97M-V is off by a mean of 0.25 eV (2.1%), which passes the limit of 3% that was set beforehand, as do its trends. It had no case like this one, so this counts as unchecked.", "Vertical affinities and the other thresholds have no check of their own."], "check_of_the_search": "120 of these molecules, of up to 25 atoms, were drawn at random and calculated again from other starts, with twice the search. Of 63 main-group ones, 59 kept their ionisation energies and adiabatic affinity within 0.05 eV (about 0.5% of an ionisation energy), and in 1 a value changed by over 0.2 eV or only one search found the ion. Of 57 with a transition metal, 54 kept their ionisation energies and adiabatic affinity within 0.05 eV (about 0.5% of an ionisation energy), and in none a value changed by over 0.2 eV or only one search found the ion.", "check_in_a_second_code": "Psi4 1.11 repeated ωB97M-V's single points for 56 small molecules drawn at random, from its own first guess and with no search for the electronic state. Of 99 adiabatic ionisation energies and affinities, 88 agree within 0.02 eV (about 0.2% of an ionisation energy, or 1% of an affinity), and 9 differ by over 0.1 eV. In 8 of those Psi4's total energies are the higher, as they would be if it stopped in a higher state. The median difference is 0.3 meV. ", "doubts": ["Some of these results are doubtful; see the notes after them."], "ionisation": {"vertical_ionisation_energy": {"eV": {"ωB97M-V": 11.18, "PBE0-D3(BJ)": 11.08, "r²SCAN-D4": 10.62, "B2GP-PLYP-D3(BJ)": 7.22, "CCSD(T)": 10.3}, "agreement": "They agree on its sign, and span 3.96 eV (35% of ωB97M-V's).", "of_which_eV": {"spin–orbit": 0.0}}, "adiabatic_ionisation_energy": {"eV": {"ωB97M-V": 10.81, "PBE0-D3(BJ)": 10.71, "r²SCAN-D4": 10.34, "B2GP-PLYP-D3(BJ)": 7.13, "CCSD(T)": 10.09}, "agreement": "They agree on its sign, and span 3.68 eV (34% of ωB97M-V's).", "of_which_eV": {"zero-point": 0.03, "spin–orbit": 0.0}}, "the_ion's_relaxation_from_the_neutral's_structure_in_ωB97M-V_eV": -0.4, "the_orbital_that_is_emptied_in_ωB97M-V": {"percent_on": {"Cr 3d": 66, "O 2p": 20, "Cr 4s": 7, "beyond the free atoms' filled and partly filled shells": 4}, "rms_radius_Å": 1.2, "without_that_electron_it_is_a": "singlet"}}, "attachment": {"vertical_electron_affinity": {"eV": {"ωB97M-V": 3.2, "PBE0-D3(BJ)": 3.1, "r²SCAN-D4": 2.7, "B2GP-PLYP-D3(BJ)": 4.5, "CCSD(T)": 2.97}, "agreement": "They agree on its sign, and span 1.80 eV (56% of ωB97M-V's).", "of_which_eV": {"spin–orbit": 0.0}}, "adiabatic_electron_affinity": {"eV": {"ωB97M-V": 3.62, "PBE0-D3(BJ)": 3.52, "r²SCAN-D4": 3.12, "B2GP-PLYP-D3(BJ)": 4.98, "CCSD(T)": 3.45}, "agreement": "They agree on its sign, and span 1.86 eV (51% of ωB97M-V's).", "of_which_eV": {"zero-point": 0.02, "spin–orbit": 0.0}}, "anion's_vertical_detachment_energy": {"eV": {"ωB97M-V": 4.03, "PBE0-D3(BJ)": 3.89, "r²SCAN-D4": 3.43, "B2GP-PLYP-D3(BJ)": 2.86, "CCSD(T)": 4.03}, "agreement": "They agree on its sign, and span 1.17 eV (29% of ωB97M-V's).", "of_which_eV": {"spin–orbit": 0.0}}, "the_ion's_relaxation_from_the_neutral's_structure_in_ωB97M-V_eV": -0.41, "the_extra_electron's_orbital_in_the_relaxed_anion_in_ωB97M-V": {"percent_on": {"Cr 3d": 53, "O 2p": 31, "Cl 3p": 10, "beyond the free atoms' filled and partly filled shells": 6}, "rms_radius_Å": 1.4, "without_that_electron_it_is_a": "doublet"}}, "breaking": {"a_threshold_is": "The least energy that an electron has to bring, for two parts at rest in their lowest forms. An ion can appear later than that, since no barrier or rate of breaking is calculated, and attachment happens only at the molecule's resonances, which aren't calculated either. A negative threshold means that the step gives out energy. To break a bond into neutrals or an ion pair, an electron usually has to excite the molecule first, which can take several eV more than the energy given. Only the breaks that are listed were calculated, and another, such as one within a ligand or the loss of H2 or HX, may need less.", "breaks": [{"parts": [{"species": "CrOCl", "name": "chlorooxochromium", "spins": {"CrOCl": "quartet", "CrOCl⁺": "triplet", "CrOCl⁻": "quintet"}, "in_ωB97M-V_eV": {"adiabatic ionisation energy": 9.29, "adiabatic electron affinity": 1.95}}, {"species": "O", "name": "oxygen atom", "spins": {"O": "triplet", "O⁺": "quartet", "O⁻": "doublet"}, "in_ωB97M-V_eV": {"adiabatic ionisation energy": 13.79, "adiabatic electron affinity": 1.47}}], "thresholds": [{"bond dissociation energy at 0 K": "CrO2Cl → CrOCl + O", "eV": {"ωB97M-V": 4.17, "PBE0-D3(BJ)": 4.21, "r²SCAN-D4": 5.12, "B2GP-PLYP-D3(BJ)": 3.69, "CCSD(T)": 4.77}, "agreement": "They agree on its sign, and span 1.43 eV (34% of ωB97M-V's).", "of_which_eV": {"zero-point": -0.11, "spin–orbit": 0.0}}, {"dissociative ionisation": "e⁻ + CrO2Cl → CrOCl⁺ + O + 2 e⁻", "eV": {"ωB97M-V": 13.46, "PBE0-D3(BJ)": 13.48, "r²SCAN-D4": 14.28, "B2GP-PLYP-D3(BJ)": 12.83, "CCSD(T)": 13.93}, "agreement": "They agree on its sign, and span 1.45 eV (11% of ωB97M-V's).", "of_which_eV": {"zero-point": -0.09, "spin–orbit": 0.0}, "dissociation_energy_of_CrO2Cl⁺_into_these_in_ωB97M-V_eV": 2.65}, {"dissociative ionisation": "e⁻ + CrO2Cl → CrOCl + O⁺ + 2 e⁻", "eV": {"ωB97M-V": 17.96, "PBE0-D3(BJ)": 18.04, "r²SCAN-D4": 18.81, "B2GP-PLYP-D3(BJ)": 17.34, "CCSD(T)": 18.27}, "agreement": "They agree on its sign, and span 1.47 eV (8% of ωB97M-V's).", "of_which_eV": {"zero-point": -0.11, "spin–orbit": 0.0}, "dissociation_energy_of_CrO2Cl⁺_into_these_in_ωB97M-V_eV": 7.14}, {"dissociative attachment": "e⁻ + CrO2Cl → CrOCl⁻ + O", "eV": {"ωB97M-V": 2.22, "PBE0-D3(BJ)": 2.28, "r²SCAN-D4": 3.28, "B2GP-PLYP-D3(BJ)": 1.51, "CCSD(T)": 2.98}, "agreement": "They agree on its sign, and span 1.77 eV (80% of ωB97M-V's).", "of_which_eV": {"zero-point": -0.12, "spin–orbit": 0.0}, "dissociation_energy_of_CrO2Cl⁻_into_these_in_ωB97M-V_eV": 5.85}, {"dissociative attachment": "e⁻ + CrO2Cl → CrOCl + O⁻", "eV": {"ωB97M-V": 2.7, "PBE0-D3(BJ)": 2.84, "r²SCAN-D4": 3.63, "B2GP-PLYP-D3(BJ)": 2.31, "CCSD(T)": 3.38}, "agreement": "They agree on its sign, and span 1.32 eV (49% of ωB97M-V's).", "of_which_eV": {"zero-point": -0.11, "spin–orbit": 0.0}, "dissociation_energy_of_CrO2Cl⁻_into_these_in_ωB97M-V_eV": 6.32}, {"ion pair": "e⁻ + CrO2Cl → CrOCl⁺ + O⁻ + e⁻", "eV": {"ωB97M-V": 11.99, "PBE0-D3(BJ)": 12.12, "r²SCAN-D4": 12.79, "B2GP-PLYP-D3(BJ)": 11.46, "CCSD(T)": 12.54}, "agreement": "They agree on its sign, and span 1.33 eV (11% of ωB97M-V's).", "of_which_eV": {"zero-point": -0.09, "spin–orbit": 0.0}}]}, {"parts": [{"species": "CrO2", "name": "chromium dioxide", "spins": {"CrO2": "triplet", "CrO2⁺": "doublet", "CrO2⁻": "quartet"}, "in_ωB97M-V_eV": {"adiabatic ionisation energy": 9.87, "adiabatic electron affinity": 2.5}}, {"species": "Cl", "name": "chlorine atom", "spins": {"Cl": "doublet", "Cl⁺": "triplet", "Cl⁻": "singlet"}, "in_ωB97M-V_eV": {"adiabatic ionisation energy": 12.99, "adiabatic electron affinity": 3.59}}], "thresholds": [{"bond dissociation energy at 0 K": "CrO2Cl → CrO2 + Cl", "eV": {"ωB97M-V": 3.47, "PBE0-D3(BJ)": 3.53, "r²SCAN-D4": 4.08, "B2GP-PLYP-D3(BJ)": 2.08, "CCSD(T)": 3.69}, "agreement": "They agree on its sign, and span 2.00 eV (58% of ωB97M-V's).", "of_which_eV": {"zero-point": -0.06, "spin–orbit": -0.04}}, {"dissociative ionisation": "e⁻ + CrO2Cl → CrO2⁺ + Cl + 2 e⁻", "eV": {"ωB97M-V": 13.34, "PBE0-D3(BJ)": 13.42, "r²SCAN-D4": 13.58, "B2GP-PLYP-D3(BJ)": 10.76, "CCSD(T)": 13.07}, "agreement": "They agree on its sign, and span 2.82 eV (21% of ωB97M-V's).", "of_which_eV": {"zero-point": -0.05, "spin–orbit": -0.04}, "dissociation_energy_of_CrO2Cl⁺_into_these_in_ωB97M-V_eV": 2.52}, {"dissociative ionisation": "e⁻ + CrO2Cl → CrO2 + Cl⁺ + 2 e⁻", "eV": {"ωB97M-V": 16.46, "PBE0-D3(BJ)": 16.5, "r²SCAN-D4": 17.11, "B2GP-PLYP-D3(BJ)": 14.96, "CCSD(T)": 16.59}, "agreement": "They agree on its sign, and span 2.15 eV (13% of ωB97M-V's).", "of_which_eV": {"zero-point": -0.06, "spin–orbit": -0.01}, "dissociation_energy_of_CrO2Cl⁺_into_these_in_ωB97M-V_eV": 5.64}, {"dissociative attachment": "e⁻ + CrO2Cl → CrO2⁻ + Cl", "eV": {"ωB97M-V": 0.97, "PBE0-D3(BJ)": 1.02, "r²SCAN-D4": 1.57, "B2GP-PLYP-D3(BJ)": -0.11, "CCSD(T)": 1.25}, "agreement": "They disagree on its sign, and span 1.68 eV (173% of ωB97M-V's).", "of_which_eV": {"zero-point": -0.07, "spin–orbit": -0.04}, "dissociation_energy_of_CrO2Cl⁻_into_these_in_ωB97M-V_eV": 4.6}, {"dissociative attachment": "e⁻ + CrO2Cl → CrO2 + Cl⁻", "eV": {"ωB97M-V": -0.12, "PBE0-D3(BJ)": 0.01, "r²SCAN-D4": 0.51, "B2GP-PLYP-D3(BJ)": -1.43, "CCSD(T)": 0.17}, "agreement": "They disagree on its sign, and span 1.94 eV (1617% of ωB97M-V's).", "of_which_eV": {"zero-point": -0.06, "spin–orbit": 0.0}, "dissociation_energy_of_CrO2Cl⁻_into_these_in_ωB97M-V_eV": 3.51}, {"ion pair": "e⁻ + CrO2Cl → CrO2⁺ + Cl⁻ + e⁻", "eV": {"ωB97M-V": 9.75, "PBE0-D3(BJ)": 9.9, "r²SCAN-D4": 10.01, "B2GP-PLYP-D3(BJ)": 7.25, "CCSD(T)": 9.55}, "agreement": "They agree on its sign, and span 2.76 eV (28% of ωB97M-V's).", "of_which_eV": {"zero-point": -0.05, "spin–orbit": 0.0}}]}], "notes": ["In ωB97M-V the lowest dissociative ionisation here is e⁻ + CrO2Cl → CrO2⁺ + Cl + 2 e⁻, at 13.34 eV. It's the lowest in the other methods too.", "In ωB97M-V the lowest dissociative attachment here is e⁻ + CrO2Cl → CrO2 + Cl⁻, at -0.12 eV. It's the lowest in the other methods too."]}, "structures": [{"species": "CrO2Cl", "spin": "doublet", "⟨S²⟩_in_ωB97M-V": 0.79, "in_ωB97X-D3(BJ)": {"parts": [{"part": "Cr", "count": 1, "Hirshfeld_charge_e": 0.77, "Hirshfeld_spin": 1.15}, {"part": "O", "count": 2, "distances_Å": {"Cr–O": 1.55}, "Hirshfeld_charge_e": -0.3, "Hirshfeld_spin": -0.07}, {"part": "Cl", "count": 1, "distances_Å": {"Cr–Cl": 2.124}, "Hirshfeld_charge_e": -0.18, "Hirshfeld_spin": 0.0}], "angles_degrees": {"Cl–Cr–O": [121], "O–Cr–O": [116]}, "zero_point_energy_eV": 0.204, "harmonic_wavenumbers_cm⁻¹": "54 187 339 512 1093 1104", "atoms_Å": "Cr 0.000 0.000 0.000; O -0.581 -1.362 -0.458; O -0.690 1.256 -0.590; Cl 1.299 0.141 1.675"}}, {"species": "CrO2Cl⁺", "spin": "singlet", "spins_relaxed": ["singlet", "triplet"], "starts_relaxed": {"by the learned potential": 24, "by DFT": 15}, "in_ωB97X-D3(BJ)": {"parts": [{"part": "Cr", "count": 1, "Hirshfeld_charge_e": 1.08}, {"part": "O", "count": 2, "distances_Å": {"Cr–O": 1.513}, "Hirshfeld_charge_e": -0.09}, {"part": "Cl", "count": 1, "distances_Å": {"Cr–Cl": 2.041}, "Hirshfeld_charge_e": 0.1}], "angles_degrees": {"Cl–Cr–O": [112], "O–Cr–O": [108]}, "zero_point_energy_eV": 0.239, "harmonic_wavenumbers_cm⁻¹": "223 250 429 580 1172 1198", "atoms_Å": "Cr 0.000 0.000 0.000; O -0.900 -1.212 -0.098; O -0.842 1.236 -0.227; Cl 0.983 0.072 1.787"}}, {"species": "CrO2Cl⁻", "spin": "triplet", "⟨S²⟩_in_ωB97M-V": 2.04, "spins_relaxed": ["singlet", "triplet"], "electronic_energies_of_other_low_spins_over_this_one_eV": {"singlet": {"ωB97M-V": 0.34, "PBE0-D3(BJ)": 0.35, "r²SCAN-D4": 0.22, "B2GP-PLYP-D3(BJ)": 0.3, "note": "This is a mixture of spins (⟨S²⟩ is 0.89 in ωB97M-V), so the pure singlet's gap may differ much. It's probably about twice as large."}}, "starts_relaxed": {"by the learned potential": 40, "by DFT": 16}, "in_ωB97X-D3(BJ)": {"parts": [{"part": "Cr", "count": 1, "Hirshfeld_charge_e": 0.48, "Hirshfeld_spin": 2.04}, {"part": "O", "count": 2, "distances_Å": {"Cr–O": 1.602}, "Hirshfeld_charge_e": -0.52, "Hirshfeld_spin": -0.05}, {"part": "Cl", "count": 1, "distances_Å": {"Cr–Cl": 2.271}, "Hirshfeld_charge_e": -0.43, "Hirshfeld_spin": 0.06}], "angles_degrees": {"Cl–Cr–O": [117], "O–Cr–O": [126]}, "zero_point_energy_eV": 0.188, "harmonic_wavenumbers_cm⁻¹": "166 182 275 402 1006 1007", "atoms_Å": "Cr 0.000 0.000 0.000; O -0.529 -1.437 -0.470; O -0.470 1.416 -0.585; Cl 1.562 0.031 1.647"}}], "notes_on_the_results": {"doubts": ["ωB97M-V is 0.89 eV from CCSD(T) for the vertical ionisation energy (and over 0.35 eV for the adiabatic ionisation energy and 5 thresholds), so the main value is unsure.", "CCSD(T) is unsure, since its triples move it by 1.46 eV for e⁻ + CrO2Cl → CrOCl⁻ + O (and over 0.6 eV for the adiabatic ionisation energy, the vertical ionisation energy and 6 more thresholds).", "The double hybrid lies 3.40 eV outside the other functionals' range for the vertical ionisation energy (and over 0.6 eV for the vertical electron affinity, the adiabatic electron affinity, the adiabatic ionisation energy and 9 thresholds). Either side may be wrong, as where one determinant describes a species badly.", "In the reference determinant of CCSD(T), CrO2Cl is a mixture of spins (⟨S²⟩ is 1.23, against 0.75 for a pure doublet), which makes CCSD(T) and B2GP-PLYP-D3(BJ) less sure.", "In the reference determinant of B2GP-PLYP-D3(BJ), CrOCl is a mixture of spins (⟨S²⟩ is 4.22, against 3.75 for a pure quartet), which makes B2GP-PLYP-D3(BJ) less sure.", "The methods disagree on the spin of CrOCl⁺: the singlet is lower in B2GP-PLYP-D3(BJ), by up to 0.48 eV. The relaxed CrOCl⁺ is taken as the triplet in every method.", "In the reference determinant of CCSD(T), CrOCl⁺ is a mixture of spins (⟨S²⟩ is 2.25, against 2.00 for a pure triplet), which makes CCSD(T) and B2GP-PLYP-D3(BJ) less sure.", "In the reference determinant of B2GP-PLYP-D3(BJ), CrO2 is a mixture of spins (⟨S²⟩ is 2.19, against 2.00 for a pure triplet), which makes B2GP-PLYP-D3(BJ) less sure.", "In ωB97M-V, CrO2Cl at the anion's structure is a mixture of spins (⟨S²⟩ is 0.92, against 0.75 for a pure doublet), and no energy is corrected for that.", "In B2GP-PLYP-D3(BJ) the adiabatic affinity is above the vertical detachment energy, by up to 2.11 eV in electronic energy, which a method's own lowest structures and states couldn't give. These are single points on ωB97X-D3(BJ)'s, so at least one of the two values is poor there."]}, "run_times": ["ωB97X-D3(BJ) relaxations of a neutral species, with its vibrations, and its single points in four functionals and with spin–orbit coupling, and its ions at that structure, its Hartree–Fock orbitals and its dipole in small fields, in PySCF, 5 runs (1 to 4 atoms): 20 to 608 s each on 4 vCPUs (AMD EPYC).", "CCSD(T) in a quadruple-zeta basis, in PySCF, 6 runs (4 atoms): 111 to 723 s each on 16 vCPUs (AMD EPYC).", "search over the ions' shapes, conformers and spins, with the learned potential OrbMol-v2, 3 runs (3 to 4 atoms): 19 to 23 s each on 4 vCPUs (AMD EPYC).", "ωB97X-D3(BJ) relaxations of a cation, with its vibrations, and its single points in four functionals and with spin–orbit coupling, in PySCF, 5 runs (1 to 4 atoms): 7 to 985 s each on 4 vCPUs (AMD EPYC, Intel Xeon).", "ωB97X-D3(BJ) relaxations of an anion, with its vibrations, and its single points in four functionals and with spin–orbit coupling, in PySCF, 5 runs (1 to 4 atoms): 10 to 1,106 s each on 4 vCPUs (AMD EPYC).", "search over shapes, conformers and spins, with the learned potential OrbMol-v2 (3 atoms): 12 s on 4 vCPUs (AMD EPYC).", "CCSD(T) in a quadruple-zeta basis, in PySCF, 9 runs (3 atoms): 188 to 411 s each on 8 vCPUs (AMD EPYC, Intel Xeon).", "CCSD(T) in a quadruple-zeta basis, in PySCF, 6 runs (1 atoms): 5 to 10 s each on 4 vCPUs (AMD EPYC)."]}